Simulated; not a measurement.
{"formula": "MoS2", "space_group": "R3m", "property": "a dopant's or impurity's charge states, levels and formation energy", "of": {"defect": "Cl on S's site", "site": ["S", "3a", 0, 0, 0.417]}, "series": ["Guests on S's site in MoS2 (R3m)", "Cl on S's site in different crystals"], "results": {"r²SCAN+rVV10": {"method": {"name": "r²SCAN+rVV10 supercell at one k-point, searched from several starting structures in PBEsol, corrected for its size, and set against HSE06's band edges, with the energies of the states that are stable or nearly so from a larger supercell of 96 atoms at four k-points", "program": "VASP 6.6.1 for the supercells and the alignment of the band edges, and our DFT code for the host's permittivities, gap in HSE06 and competing phases, with our own scripts for the search, the relaxations and the size correction", "known_error": "As it's run here, 16 levels of single donors were 0.12 eV from measured ones on average, or 39% of their mean depth. It gave no value for 4 more, which may be the harder ones. The tests of the method as it's run here weren't blind: the calculation, and our rules for which values count, were refined after results on those cases had been seen, though nothing was fitted to them. With earlier builds and no larger supercell, a blind test missed our pass mark on 20 donors, whose depths were 0.15 eV from measured ones on average (75% of the mean depth). Formation energies were checked only for 8 interstitial 3d metals in Si, and were 0.43 eV (16%) from measured ones on average, and mostly too low.", "formation_energies": "They are VASP's, all lowered by 0.02 eV, which is our DFT code's difference from it on single points at a charge of +1, each with its own elements. That is because VASP's PAW files here are lighter."}, "values": {"host_band_gap_in_HSE06_eV": 1.43, "stable_charges": [1, 0, -1], "transition_levels": [{"charges": "+1/0", "above_valence_band_eV": 1.0, "below_conduction_band_eV": 0.43}, {"charges": "0/-1", "above_valence_band_eV": 1.38, "below_conduction_band_eV": 0.05}], "formation_energy_with_fermi_level_at_valence_band_top_eV": {"+1": 0.46, "0": 1.45, "-1": 2.83}, "formation_energy_with_fermi_level_in_mid_gap_eV": 1.17, "growth_for_these_energies": {"favours_the_defect": "most", "chemical_potentials_from_elements_at_0_K_eV": {"Cl": -1.92, "S": -1.49}, "in_equilibrium_with": ["solid MoSCl from the Materials Project"]}, "unpaired_electrons": {"+1": 0, "0": 1, "-1": null}}, "bader_charges": {"method": "Bader's partition of r²SCAN+rVV10's density in our DFT code, on VASP's structures and spins, in units of e. They are usually much smaller than formal charges.", "by_the_cell's_charge": {"+1": {"guest": -0.5, "atom_that_it_replaces": -0.66, "nearest_neighbours": [{"element": "Mo", "count": 3, "mean_charge": 1.33, "in_the_perfect_crystal": 1.33}]}, "0": {"guest": -0.54, "atom_that_it_replaces": -0.66, "nearest_neighbours": [{"element": "Mo", "count": 3, "mean_charge": 1.3, "in_the_perfect_crystal": 1.33}]}, "−1": {"guest": -0.58, "atom_that_it_replaces": -0.66, "nearest_neighbours": [{"element": "Mo", "count": 3, "mean_charge": 1.27, "in_the_perfect_crystal": 1.33}]}}}, "second_code": {"method": "Our DFT code repeated the stable states in r²SCAN+rVV10 as single points on VASP's structures and spins, with its own PAW files and its own energies of the elements. It then searched each for a lower electronic state, with the spin free and the atoms held. The structures, the band edges, any change in a larger supercell and any hydrogen-like estimate are taken from the first calculation, so those aren't checked.", "levels_above_valence_band": {"(+1/0)": {"VASP_eV": 1.0, "dft_eV": 0.99, "difference_as_percent_of_the_gap": -0.3}, "(0/−1)": {"VASP_eV": 1.38, "dft_eV": 1.36, "difference_as_percent_of_the_gap": -1.3}}, "formation_energy_from_the_elements_in_mid_gap": {"VASP_eV": 0.76, "dft_eV": 0.74, "difference_as_percent": -2.5}, "search_by_charge": {"+1": "It found no state more than 0.05 eV lower.", "0": "It found no state more than 0.05 eV lower.", "−1": "It found no state more than 0.05 eV lower."}}, "g0w0": {"method": "Our DFT code ran G₀W₀ from r²SCAN, without spin–orbit coupling, on the host's own cell, with a k-mesh of 9×9×4, and on the defect's closed shells, with the supercell's 48 sites and one k-point. A closed shell's quasiparticle gives the level with the atoms held, and our own code corrects that for the cell's size, taking its charge as a point. It also adds the change that treating the layers as dielectric slabs makes to r²SCAN+rVV10's level in that cell. VASP's energy of the relaxation that follows is added where an electron leaves, and subtracted where one arrives. A level that takes several electrons at once is the mean of its steps. These levels weren't converged in the cell's size or checked against measurements, and a d or f level can depend strongly on the functional from which G₀W₀ starts.", "host's_gap_eV": 1.37, "levels": {"(+1/0)": {"r²SCAN+rVV10's_level_as_percent_of_HSE06's_gap": 70, "G₀W₀'s_level_above_its_valence_band_eV": 0.91, "as_percent_of_its_gap": 66, "steps": [{"from_charge": 1, "to_charge": 0, "G₀W₀'s_level_with_the_atoms_held_eV": 0.98, "r²SCAN+rVV10's_relaxation_energy_eV": 0.09, "change_in_a_larger_supercell_eV": 0.02}]}}}}, "HSE06": {"method": {"name": "HSE06 supercell at one k-point, with the atoms relaxed from where r²SCAN+rVV10 left them after a search in PBEsol, and corrected for its size, with r²SCAN+rVV10's changes of energy in a larger supercell of 96 atoms at four k-points", "program": "Our DFT code, after the semilocal runs in VASP 6.6.1, with our own scripts for the search, the relaxations and the size correction", "known_error": "As it's run here, 19 levels of single donors were 0.10 eV from measured ones on average, or 32% of their mean depth. It gave no value for 1 more, which may be the harder ones. The tests of the method as it's run here weren't blind: the calculation, and our rules for which values count, were refined after results on those cases had been seen, though nothing was fitted to them. With an earlier build of VASP, no larger supercell and the atoms held, a blind test missed our pass mark on 20 donors, whose depths were 0.13 eV from measured ones on average (59% of the mean depth)."}, "values": {"host_band_gap_eV": 1.3, "stable_charges": [1, 0, -1], "transition_levels": [{"charges": "+1/0", "above_valence_band_eV": 0.88, "below_conduction_band_eV": 0.42}, {"charges": "0/-1", "above_valence_band_eV": 1.27, "below_conduction_band_eV": 0.03}]}}, "DD-RSH-CAM": {"method": {"name": "DD-RSH-CAM supercell at one k-point, with the atoms relaxed from where r²SCAN+rVV10 left them after a search in PBEsol, and corrected for its size, with r²SCAN+rVV10's changes of energy in a larger supercell of 96 atoms at four k-points", "program": "Our DFT code, after the semilocal runs in VASP 6.6.1, with our own scripts for the search, the relaxations and the size correction", "known_error": "As it's run here, 20 levels of single donors were 0.15 eV from measured ones on average, or 50% of their mean depth, and mostly too deep. The tests of the method as it's run here weren't blind: the calculation, and our rules for which values count, were refined after results on those cases had been seen, though nothing was fitted to them. With an earlier build of VASP, no larger supercell and the atoms held, a blind test missed our pass mark on 17 donors, whose depths were 0.19 eV from measured ones on average (79% of the mean depth)."}, "values": {"host_band_gap_eV": 1.32, "stable_charges": [1, 0, -1], "transition_levels": [{"charges": "+1/0", "above_valence_band_eV": 0.87, "below_conduction_band_eV": 0.46}, {"charges": "0/-1", "above_valence_band_eV": 1.24, "below_conduction_band_eV": 0.09}]}}}, "formation_energy_from_the_elements_in_mid_gap": {"about": "The guest comes from its element at 0 K, and any atom that it replaces returns to its own, so no compound limits their chemical potentials. The Fermi level is in the middle of HSE06's gap, and each method has its own lowest charge there. The elements have r²SCAN's structures and magnetic orders in each method, but for weak moments and moves worth under 0.05 eV, and any change that r²SCAN found in a larger supercell is added in each. Unless it's noted otherwise, the r²SCAN and rev-vdW-DF2 values are VASP's, shifted by our DFT code's difference from it on single points in r²SCAN. The HSE06 value comes from the same code and supercells as its levels, with no dispersion forces. The rev-vdW-DF2 value comes from single points in VASP on r²SCAN's structures and spins, at each charge within 0.5 eV of the lowest in r²SCAN. HSE06's and rev-vdW-DF2's formation energies haven't been checked against measurements.", "r²SCAN+rVV10": {"program": "VASP, shifted towards our DFT code", "charge": 1, "energy_eV": 0.74}, "HSE06": {"program": "our DFT code", "charge": 1, "energy_eV": 1.07, "by_charge_with_fermi_level_at_valence_band_top_eV": {"+1": 0.42, "0": 1.3, "−1": 2.57}}, "rev-vdW-DF2": {"program": "VASP, shifted towards our DFT code", "charge": 1, "energy_eV": 0.83}, "agreement": {"on_the_sign": "they agree", "spread_eV": 0.33, "spread_as_percent_of_the_mean_size": 38}}, "explaining_quantities": {"about": "These are for the first supercell, and the charges that came out stable, except those whose energy is only an estimate. Each functional relaxes from the last one's structure, and stops once it's predicted to gain under 8 meV more (16 in r²SCAN, after its first step), so distances may be a few hundredths of an Å off its own minimum, or still the last one's. One k-point can split bonds that should be equal, by as much as 6% for a soft centre in a narrow gap, and so a splitting of that size doesn't show a real distortion. A guest's move off its site may be false too. Orbitals are Kohn–Sham ones at the supercell's one k-point, which misses the band edges, and count from that functional's own valence-band top with no correction for the cell's charge, so they aren't transition levels. The nearest atoms needn't all be bonded.", "host_band_edges_on_r²SCAN+rVV10's_structure_with_the_mean_potentials_aligned": {"r²SCAN+rVV10": {"valence_band_top_eV": 0.0, "conduction_band_bottom_eV": 1.03}, "HSE06": {"valence_band_top_eV": -0.29, "conduction_band_bottom_eV": 1.14}}, "host_static_permittivity_in_r²SCAN_principal_values": [5.9, 14.9, 14.9], "r²SCAN+rVV10": {"moments_and_shares": "within VASP's atomic spheres", "nearest_atoms_of_the_replaced_atom_Å": {"Mo": [2.4, 2.4, 2.4]}, "by_charge": {"+1": {"no_atom_moved_in_this_functional": true, "nearest_atoms_Å": {"Mo": [2.45, 2.45, 2.45]}, "guest_off_its_site_Å": 0.06, "largest_move_of_a_host_atom_Å": 0.04, "the_cell's_moment_μB": 0, "highest_filled_orbital": {"eV": -0.57, "percent_on_the_guest": 0}, "lowest_empty_orbital": {"eV": 0.95, "percent_on_the_guest": 4}}, "0": {"no_atom_moved_in_this_functional": true, "nearest_atoms_Å": {"Mo": [2.47, 2.47, 2.63]}, "guest_off_its_site_Å": 0.18, "largest_move_of_a_host_atom_Å": 0.06, "the_cell's_moment_μB": 1, "moment_on_the_guest_μB": 0.05, "highest_filled_orbital": {"eV": 0.7, "percent_on_the_guest": 7}, "lowest_empty_orbital": {"eV": 1.06, "percent_on_the_guest": 3}}, "-1": {"is_settled": false, "nearest_atoms_Å": {"Mo": [2.57, 2.58, 2.58], "S": [3.18, 3.18, 3.2, 3.2, 3.2, 3.2]}, "guest_off_its_site_Å": 0.17, "largest_move_of_a_host_atom_Å": 0.08, "the_cell's_moment_μB": 2, "moment_on_the_guest_μB": 0.08, "highest_filled_orbital": {"eV": 0.79, "percent_on_the_guest": 6}, "lowest_empty_orbital": {"eV": 1.13, "percent_on_the_guest": 0}}}}, "HSE06": {"moments_and_shares": "Hirshfeld's and Voronoi's, in our DFT code", "nearest_atoms_of_the_replaced_atom_Å": {"Mo": [2.39, 2.39, 2.39]}, "by_charge": {"+1": {"no_atom_moved_in_this_functional": true, "nearest_atoms_Å": {"Mo": [2.44, 2.44, 2.44]}, "guest_off_its_site_Å": 0.06, "largest_move_of_a_host_atom_Å": 0.04, "the_cell's_moment_μB": 0, "highest_filled_orbital": {"eV": -0.64, "percent_on_the_guest": 0}, "lowest_empty_orbital": {"eV": 1.38, "percent_on_the_guest": 3}}, "0": {"nearest_atoms_Å": {"Mo": [2.46, 2.47, 2.66]}, "guest_off_its_site_Å": 0.18, "largest_move_of_a_host_atom_Å": 0.1, "the_cell's_moment_μB": 1, "moment_on_the_guest_μB": 0.08, "highest_filled_orbital": {"eV": 0.45, "percent_on_the_guest": 10}, "lowest_empty_orbital": {"eV": 1.46, "percent_on_the_guest": 3}}, "-1": {"nearest_atoms_Å": {"Mo": [2.56, 2.57, 2.57], "S": [3.18, 3.18, 3.18]}, "guest_off_its_site_Å": 0.16, "largest_move_of_a_host_atom_Å": 0.09, "the_cell's_moment_μB": 2, "moment_on_the_guest_μB": 0.12, "highest_filled_orbital": {"eV": 0.64, "percent_on_the_guest": 7}, "lowest_empty_orbital": {"eV": 1.59, "percent_on_the_guest": 2}}}}, "DD-RSH-CAM": {"moments_and_shares": "Hirshfeld's and Voronoi's, in our DFT code", "nearest_atoms_of_the_replaced_atom_Å": {"Mo": [2.39, 2.39, 2.39]}, "by_charge": {"+1": {"no_atom_moved_in_this_functional": true, "nearest_atoms_Å": {"Mo": [2.44, 2.44, 2.44]}, "guest_off_its_site_Å": 0.06, "largest_move_of_a_host_atom_Å": 0.04, "the_cell's_moment_μB": 0, "highest_filled_orbital": {"eV": -0.62, "percent_on_the_guest": 0}, "lowest_empty_orbital": {"eV": 1.39, "percent_on_the_guest": 3}}, "0": {"nearest_atoms_Å": {"Mo": [2.46, 2.47, 2.66]}, "guest_off_its_site_Å": 0.18, "largest_move_of_a_host_atom_Å": 0.09, "the_cell's_moment_μB": 1, "moment_on_the_guest_μB": 0.08, "highest_filled_orbital": {"eV": 0.42, "percent_on_the_guest": 10}, "lowest_empty_orbital": {"eV": 1.47, "percent_on_the_guest": 3}}, "-1": {"nearest_atoms_Å": {"Mo": [2.56, 2.57, 2.57], "S": [3.17, 3.18, 3.18]}, "guest_off_its_site_Å": 0.16, "largest_move_of_a_host_atom_Å": 0.09, "the_cell's_moment_μB": 2, "moment_on_the_guest_μB": 0.12, "highest_filled_orbital": {"eV": 0.58, "percent_on_the_guest": 7}, "lowest_empty_orbital": {"eV": 1.58, "percent_on_the_guest": 2}}}}}, "structure": {"host": {"relaxed_in": "r²SCAN+rVV10", "relaxed_by": "our DFT code", "cell": {"a": 3.175, "c": 18.585}, "sites": [["Mo", "3a", 0, 0, 0], ["S", "3a", 0, 0, 0.2497], ["S", "3a", 0, 0, 0.417]], "starting_structure": "a measured one from the Crystallography Open Database"}, "defect_in_r²SCAN+rVV10": {"supercell_vectors_Å": [[6.351, -3.667, -6.195], [0.0, 7.333, -6.195], [6.351, 3.667, 6.195]], "the_16_nearest_atoms_from_the_guest_by_charge_Å": {"+1": [["Mo", 0.0, -1.85, -1.61], ["Mo", -1.61, 0.93, -1.61], ["Mo", 1.61, 0.93, -1.61], ["S", 0.0, 0.0, -3.13], ["S", -3.19, 0.0, -0.06], ["S", 3.19, 0.0, -0.06], ["S", -1.6, 2.76, -0.06], ["S", 1.6, 2.76, -0.06], ["S", -1.59, -2.77, -0.06], ["S", 1.59, -2.77, -0.06], ["S", 0.0, -1.84, 3.03], ["S", 1.59, 0.92, 3.03], ["S", -1.59, 0.92, 3.03], ["Mo", -3.16, -1.83, -1.62], ["Mo", 0.0, 3.65, -1.62], ["Mo", 3.16, -1.83, -1.62]], "0": [["Mo", 1.6, 0.84, -1.68], ["Mo", -1.6, 0.85, -1.68], ["Mo", 0.01, -1.97, -1.75], ["S", 1.6, 2.68, -0.14], ["S", -1.6, 2.68, -0.14], ["S", 3.19, -0.1, -0.15], ["S", -3.19, -0.1, -0.15], ["S", 0.0, -0.09, -3.21], ["S", -1.57, -2.85, -0.16], ["S", 1.58, -2.85, -0.15], ["S", 1.59, 0.82, 2.94], ["S", -1.6, 0.82, 2.94], ["S", 0.0, -1.94, 2.94], ["Mo", 0.0, 3.57, -1.7], ["Mo", 3.16, -1.93, -1.71], ["Mo", -3.16, -1.93, -1.71]], "-1, not settled": [["Mo", 1.66, 0.91, -1.73], ["Mo", 0.0, -1.9, -1.74], ["Mo", -1.67, 0.92, -1.74], ["S", 1.6, 2.74, -0.17], ["S", -1.6, 2.74, -0.17], ["S", 3.2, -0.03, -0.15], ["S", -1.59, -2.77, -0.17], ["S", 1.59, -2.78, -0.17], ["S", -3.2, -0.03, -0.15], ["S", 0.0, 0.0, -3.22], ["S", 1.59, 0.9, 2.92], ["S", -1.59, 0.9, 2.92], ["S", 0.0, -1.85, 2.92], ["Mo", 0.0, 3.66, -1.72], ["Mo", 3.18, -1.85, -1.72], ["Mo", -3.18, -1.85, -1.72]]}}}, "notes": {"on all the methods": ["Charges from +1 to −1 were calculated, in a supercell of 48 atoms whose images lie 9.6 Å apart. There, at one mean-value k-point, away from Γ, VASP relaxed 50 defect structures with PBEsol, and then, with r²SCAN+rVV10, the best at each charge that the defect held. A relaxation stops, often at its first step in the second functional, once it is predicted to gain under 4 meV more in the first or 8 meV in the second (16 after its first step), and that gain is counted. One that runs out of steps may have up to 50 meV left. The size correction (after Kumagai and Oba) uses a static permittivity of 5.9 to 14.9 by axis. That correction takes the crystal as uniform, and served for the search's comparisons of sites, structures and spins in PBEsol and r²SCAN+rVV10, and for relaxation energies. For the formation energies and levels it was then replaced, in each functional and supercell, by a like correction for a Gaussian charge in a stack of dielectric slabs, one for each layer, with 0.7 Å of vacuum between them and the same overall permittivities. That includes a dipole across the nearest gap between layers, whose size was matched to the far atoms' potentials. None of the tests against measurements used the slabs. Of the structures in PBEsol, 28 began from random distortions on the reported site, at charges of +1, 0 and −1. Where PBEsol left other forms near the best there, the lowest few were relaxed in r²SCAN+rVV10 too. That stage found no clearly lower state that is counted. Since the first supercell's size can decide between close structures, one more of them, at a charge of −1, was relaxed in r²SCAN+rVV10 in a larger one too. No clearly lower state came of that. Each of two sites of S had its own search through the charges. The numbers here are for the site S2, on which the defect costs least in r²SCAN+rVV10, to within 0.05 eV, at a charge of 0.", "The levels on the other site are only for information, and are from r²SCAN+rVV10's energies in the first supercell, counted from HSE06's valence-band top. On S1 it costs as much in mid-gap, and has (+1/0) at 1.00 eV; (0/−1) at 1.33 eV.", "Only the nearest neighbours are listed, so longer bonds may be left out.", "An element's sites are numbered in the order in which the structure lists them.", "Every value leaves out spin–orbit coupling, which in r²SCAN+rVV10 narrows the host's gap by 0.03 eV (3%).", "The host was relaxed with its symmetry kept. On a coarser k-mesh that both codes took, VASP's gap with the supercell's PAW files differs from our DFT code's in HSE06 by +0.014 eV (+1.0%), and in DD-RSH-CAM by +0.005 eV (+0.4%).", "DD-RSH-CAM's share of exact exchange comes from the electronic permittivity in r²SCAN, and wasn't made self-consistent. Fitted to the screening in the random-phase approximation on r²SCAN's bands, its inverse range is 1.39 Å⁻¹.", "The search can still miss a lower structure. In 91 settled defects of a random sample, twelve further random starting structures at each charge that they held lowered the least energy at some Fermi level by over 0.1 eV in 11, in r²SCAN's first supercell. The median of those falls was 0.4 eV (17% of the gap), and the largest 1.9 eV. Counting unstable charges too, 27 of 424 states fell by over 0.1 eV. This record's values include no such further random structures.", "To scale any error here, 0.1 eV is 7% of this crystal's gap in HSE06. The tests and other runs of ours that the methods' notes cite mostly used earlier builds of the programs."], "on r²SCAN+rVV10": ["Aligned by the mean electrostatic potential, HSE06's valence-band top lies 0.29 eV below r²SCAN+rVV10's, and its conduction-band bottom 0.11 eV above r²SCAN+rVV10's, whose gap is 1.03 eV with the supercell's settings. Unless it is said below, a deep level stays put while those edges move, so its depth changes by that edge's shift.", "With r²SCAN+rVV10, VASP also relaxed the states that are stable or nearly so in a larger supercell, of 96 atoms whose images lie 12.7 Å apart, and corrected them likewise. That changed their energies by +0.01 eV at +1, +0.03 eV at 0 and +0.08 eV at −1. In that cell they and the perfect crystal were last relaxed with four k-points in place of one, which by itself changed their energies by up to 0.06 eV. The results include those changes, while the structures and the relaxation that follows a capture are the first cell's. Any other charge takes the change of the nearest one that was repeated. Counting from the valence-band top, the first cell alone gave (+1/0) at 0.97 eV; (0/−1) at 1.34 eV.", "At a charge of +1, it has 3 Mo at 2.45 Å, where S had 3 Mo at 2.40 Å. At a charge of 0, with one unpaired electron and 43% of the atoms' spin on one Mo, it has 3 Mo at 2.47 to 2.63 Å, where S had 3 Mo at 2.40 Å. At a charge of −1, with two unpaired electrons and 71% of the atoms' spin on three Mo, it has 3 Mo at 2.57 Å, where S had 3 Mo at 2.40 Å.", "At a charge of 0 the defect can capture a hole from the valence-band top, which frees 1.00 eV. The atoms then move, by 1.1 amu^½ Å in mass-weighted distance, and give 0.10 eV to phonons. By the forces that set off that motion, the phonons' mean energy is 31 meV. Any error in HSE06's gap passes into these energies. In our tests of an earlier version of this method in GaN, emission peaks were 0.15 to 0.9 eV too low, or 4 to 26% of its gap. In r²SCAN+rVV10 a larger supercell with four k-points makes the relaxation energy 70% higher. Neither cell's value is known to be right. This capture's own is the first cell's, so it and the distance, Huang–Rhys factor, barrier and emission that go with it can't be trusted. The zero-phonon line doesn't depend on it.", "Each layer's mean position in its plane was held, since in a supercell one defect can make whole layers slide, as it couldn't in a large crystal. The spin isn't settled, since in the first supercell, with no unpaired electrons the charge of −1 lies only about 0.10 eV higher than with two.", "Cl₂ is taken as no richer than at 1000 K and 1 bar, and all else is at 0 K.", "The level (0/−1) lies inside r²SCAN's own conduction band, and would leave the gap if it moved with that edge to HSE06's. The level (0/−1) lies so near the conduction-band bottom that the charge −1 may not be stable.", "The chemical potentials rest on energies at 0 K in r²SCAN+rVV10, by our DFT code, of the elements, the host and any competing phases, each relaxed within its symmetry and searched for lower magnetic states in small cells. Those phases were picked from lists of known and predicted crystals by earlier calculations and learned potentials' estimates, so one may have been missed. Unmeasured cells that seem to be only the host with a little of the guest weren't counted.", "The formation energy depends only on the difference between the two chemical potentials, and other pairs may give the same.", "The potentials depend on a compound of which our lists have no measured structure. If it isn't really so stable, the defect would usually cost less."], "on HSE06": ["Our DFT code then relaxed the perfect cell and four of the defect's structures in HSE06, on the same lattice but without dispersion forces. The perfect cell's atoms moved by up to 0.02 Å, which gained 0.12 eV, and the defect's structures were given the same moves beforehand. The valence-band top and the gap of 1.30 eV are HSE06's by our DFT code for the crystal's own cell, whose atoms were relaxed likewise, but on a k-mesh and with its symmetry kept. That narrowed the gap by 0.13 eV.", "At each structure's end our DFT code searched for a lower electronic state, with the net spin free. The atoms were held in that search, so it can miss a state that is lower only once they have moved. For the states that count it found none more than 0.03 eV lower.", "With r²SCAN+rVV10, VASP also relaxed the states that are stable or nearly so in a larger supercell, of 96 atoms whose images lie 12.7 Å apart, and corrected them likewise. That changed their energies by +0.01 eV at +1, +0.03 eV at 0 and +0.08 eV at −1. In that cell they and the perfect crystal were last relaxed with four k-points in place of one, which by itself changed their energies by up to 0.06 eV. HSE06 wasn't run in that cell, and its energies at those charges are given the same changes. Any other charge takes the change of the nearest one that was repeated.", "As the Fermi level rises through the gap, the defect's charge goes from +1 to 0, then −1. (+1/0) lies 0.88 eV above the valence-band top and 0.42 eV below the conduction-band bottom. (0/−1) lies 1.27 eV above the valence-band top and 0.03 eV below the conduction-band bottom.", "Counting from the valence-band top, the study from r²SCAN+rVV10's energies, in HSE06's gap of 1.43 eV on r²SCAN's structure, has (+1/0) at 1.00 eV; (0/−1) at 1.38 eV.", "At a charge of +1, it has 3 Mo at 2.44 Å, where S had 3 Mo at 2.39 Å. At a charge of 0, with one unpaired electron and 45% of the atoms' spin on one Mo, it has 3 Mo at 2.46 to 2.66 Å, where S had 3 Mo at 2.39 Å. At a charge of −1, with two unpaired electrons and 71% of the atoms' spin on three Mo, it has 3 Mo at 2.57 Å, where S had 3 Mo at 2.39 Å.", "The defect's own relaxation in HSE06 gained 0.00 eV at +1, 0.02 eV at 0 and 0.01 eV at −1.", "At a charge of 0 the defect can capture a hole from the valence-band top, which frees 0.88 eV. The atoms then move, by 1.4 amu^½ Å in mass-weighted distance, and give 0.19 eV to phonons. By the forces that set off that motion, the phonons' mean energy is 32 meV. Any error in HSE06's gap passes into these energies. This hybrid's light, as it's calculated here, wasn't checked against measurement. In r²SCAN+rVV10 a larger supercell with four k-points makes the relaxation energy 70% higher. Neither cell's value is known to be right. This capture's own is the first cell's, so it and the distance, Huang–Rhys factor, barrier and emission that go with it can't be trusted. The zero-phonon line doesn't depend on it.", "Each layer's mean position in its plane was held, since in a supercell one defect can make whole layers slide, as it couldn't in a large crystal.", "The level (0/−1) lies so near the conduction-band bottom that the charge −1 may not be stable."], "on DD-RSH-CAM": ["Our DFT code then relaxed the perfect cell and four of the defect's structures in DD-RSH-CAM, on the same lattice but without dispersion forces. The perfect cell's atoms moved by up to 0.02 Å, which gained 0.13 eV, and the defect's structures were given the same moves beforehand. The valence-band top and the gap of 1.32 eV are DD-RSH-CAM's by our DFT code for the crystal's own cell, whose atoms were relaxed likewise, but on a k-mesh and with its symmetry kept. That narrowed the gap by 0.13 eV. DD-RSH-CAM's share of exact exchange falls from 100% at short range to 8% at long range, which is the inverse of the crystal's electronic permittivity, and is half way between at 0.3 Å. Where a band edge is made of d levels whose shell isn't full, DD-RSH-CAM's gap can be far too wide: by 1 to 3 eV in the monoxides from MnO to NiO (Liu et al., 2020, J. Phys.: Condens. Matter 32, 015502). In our tests it is 0.7 eV too wide in TiO₂, whose shell is empty, and in LiCoO₂, whose cobalt has no moment, it is 6.5 eV where HSE06 gives 4.2.", "At each structure's end our DFT code searched for a lower electronic state, with the net spin free. The atoms were held in that search, so it can miss a state that is lower only once they have moved. For the states that count it found none more than 0.03 eV lower.", "With r²SCAN+rVV10, VASP also relaxed the states that are stable or nearly so in a larger supercell, of 96 atoms whose images lie 12.7 Å apart, and corrected them likewise. That changed their energies by +0.01 eV at +1, +0.03 eV at 0 and +0.08 eV at −1. In that cell they and the perfect crystal were last relaxed with four k-points in place of one, which by itself changed their energies by up to 0.06 eV. DD-RSH-CAM wasn't run in that cell, and its energies at those charges are given the same changes. Any other charge takes the change of the nearest one that was repeated.", "As the Fermi level rises through the gap, the defect's charge goes from +1 to 0, then −1. (+1/0) lies 0.87 eV above the valence-band top and 0.46 eV below the conduction-band bottom. (0/−1) lies 1.24 eV above the valence-band top and 0.09 eV below the conduction-band bottom.", "Counting from the valence-band top, the study from r²SCAN+rVV10's energies, in HSE06's gap of 1.4 eV, has (+1/0) at 1.00 eV; (0/−1) at 1.38 eV. That puts (+1/0) 0.43 eV and (0/−1) 0.05 eV below HSE06's conduction-band bottom.", "At a charge of +1, it has 3 Mo at 2.44 Å, where S had 3 Mo at 2.39 Å. At a charge of 0, with one unpaired electron and 45% of the atoms' spin on one Mo, it has 3 Mo at 2.46 to 2.66 Å, where S had 3 Mo at 2.39 Å. At a charge of −1, with two unpaired electrons and 71% of the atoms' spin on three Mo, it has 3 Mo at 2.57 Å, where S had 3 Mo at 2.39 Å.", "The defect's own relaxation in DD-RSH-CAM gained 0.00 eV at +1, 0.02 eV at 0 and 0.01 eV at −1.", "At a charge of 0 the defect can capture a hole from the valence-band top, which frees 0.87 eV. The atoms then move, by 1.4 amu^½ Å in mass-weighted distance, and give 0.19 eV to phonons. By the forces that set off that motion, the phonons' mean energy is 31 meV. Any error in DD-RSH-CAM's gap passes into these energies. This hybrid's light, as it's calculated here, wasn't checked against measurement. In r²SCAN+rVV10 a larger supercell with four k-points makes the relaxation energy 70% higher. Neither cell's value is known to be right. This capture's own is the first cell's, so it and the distance, Huang–Rhys factor, barrier and emission that go with it can't be trusted. The zero-phonon line doesn't depend on it.", "Each layer's mean position in its plane was held, since in a supercell one defect can make whole layers slide, as it couldn't in a large crystal.", "The level (0/−1) lies so near the conduction-band bottom that the charge −1 may not be stable."]}, "run_times": ["HSE06 single point, with a search for lower states, in our DFT code, 2 runs (48 atoms): 191 to 719 s each on 8 vCPUs (Intel Xeon).", "HSE06 relaxation, with a search for lower states, in our DFT code, 5 runs (48 atoms): 230 to 2,587 s each on 8 vCPUs (AMD EPYC, Intel Xeon).", "HSE06 band edges of the host in our DFT code, 2 runs (3 atoms): 21 to 24 s each on 16 vCPUs (Intel Xeon).", "HSE06 relaxation of the host's own cell in our DFT code (3 atoms): 12 s on 8 vCPUs (AMD EPYC).", "DD-RSH-CAM single point, with a search for lower states, in our DFT code, 2 runs (48 atoms): 222 to 2,020 s each on 8 vCPUs (Intel Xeon).", "DD-RSH-CAM relaxation, with a search for lower states, in our DFT code, 5 runs (48 atoms): 122 to 2,016 s each on 8 vCPUs (AMD EPYC, Intel Xeon).", "DD-RSH-CAM band edges of the host in our DFT code, 2 runs (3 atoms): 17 to 25 s each on 16 vCPUs (AMD EPYC, Intel Xeon).", "DD-RSH-CAM relaxation of the host's own cell in our DFT code (3 atoms): 15 s on 8 vCPUs (Intel Xeon).", "HSE06 single point of a reference in our DFT code, 2 runs (2 to 32 atoms): 5 to 67 s each on 8 vCPUs (AMD EPYC).", "r²SCAN+rVV10 single point, with a search for lower states, in our DFT code, 4 runs (48 atoms): 67 to 106 s each on 8 vCPUs (AMD EPYC, Intel Xeon).", "r²SCAN+rVV10 single point of a reference in our DFT code, 2 runs (2 to 32 atoms): 4 to 9 s each on 8 vCPUs (AMD EPYC, Intel Xeon).", "G₀W₀ of the host in our DFT code (3 atoms): 116 s on 16 vCPUs (Intel Xeon).", "G₀W₀ of a doped supercell in our DFT code (48 atoms): 120 s on 16 vCPUs (Intel Xeon)."]}